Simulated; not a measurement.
{"formula": "NiSnTeO6", "space_group": "P-31c", "property": "Bader charges", "method": {"name": "r²SCAN+U (U = 2.4 eV on Ni), with Bader's analysis of the density", "program": "our DFT code", "known_error": "In our tests on over 100 crystals, our DFT code's and VASP's mean charges of an element differed by 0.01 e in the median, and by about 0.3 e at most, in perchlorates, where our DFT code's match a calculation with all the electrons."}, "notes": ["A Bader charge is not an oxidation state: in a salt it's usually smaller, and in an alloy it also counts how the atoms share the space.", "Our own script averages the atoms' charges, and gives any maximum of the density on a bond between two like atoms of a non-metal or metalloid to those atoms.", "The values leave out spin–orbit coupling.", "The remaining notes are on the crystal's structure and ground state.", "In our tests on oxides of divalent Mn or Ni, the gap in r²SCAN with a U was mostly too narrow, by up to 1.8 eV.", "r²SCAN+U can choose the wrong magnetic order, or give one to a crystal that really has none."], "values": {"mean_charges_e": {"Ni": 1.44, "Sn": 2.57, "Te": 3.41, "O": -1.24}, "mean_basin_volumes_Å3": {"Ni": 9.7, "Sn": 9.9, "Te": 8.5, "O": 12.5}}, "structure": {"cell": {"a": 5.196, "c": 8.834}, "sites": [["Ni", "2b", 0, 0, 0], ["Sn", "2c", "1/3", "2/3", 0.25], ["Te", "2d", "2/3", "1/3", 0.25], ["O", "12i", -0.0189, 0.3392, 0.13]], "relaxed_in": "r²SCAN+U (U = 2.4 eV on Ni)", "starting_structure": "a guess, made by putting other elements into a known structure and scaling its cell"}, "ground_state": {"method": "r²SCAN+U", "program": "our DFT code", "energy_above_hull_meV_per_atom": 94, "magnetic_order": "antiferromagnetic"}, "notes_on_the_results": {"notes": ["The remaining notes are on the crystal's structure and ground state.", "The crystal lies 94 meV per atom above another structure of this formula, one built by analogy with a form of NiPtTeO₆, in space group P4_2nm."]}, "run_times": {"this_property": ["Our DFT code, r²SCAN+U single point with Bader charges (18 atoms, 245 k-points, spin-polarised): 29 s on 16 vCPUs (AMD EPYC)."]}}